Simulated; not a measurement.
{"formula": "BaTi5O11", "space_group": "P2_1/c", "property": "the electronic and static permittivities, Born charges and optical vibrations at Γ", "method": {"name": "the dielectric response, starting from the crystal as relaxed in B3LYP", "program": "our DFT code", "run_in": "B3LYP", "by_quantity": ["birefringence: B3LYP, of the electrons alone, at long wavelengths; in size", "refractive index: B3LYP, of the electrons alone, at long wavelengths"], "in_general": "Perturbation theory gives the electronic permittivity and, except in most magnets, the Born charges. Where it can't take the ground state's functional, another stands in. Harmonic vibrations give the ions' part. Against measurements, r²SCAN's electronic permittivity was typically 5% off (HSE06's 2%), at worst 31% high or 66% low, and the top frequency 3%. Across 120 crystals, r²SCAN's static permittivity was typically 4% off below 20, and 21% above. Our DFT code gives the electrons' response and force constants. A repeat uses VASP. Our own scripts take slopes where runs give only forces or Berry phases, impose symmetry and sum rules, find the modes, and apply Gonze and Lee's formulas.", "caveats": ["Our DFT code calculated the response to a field and the vibrations at Γ by perturbation theory in B3LYP, for the relaxed crystal. The force constants come from a coarser k-mesh than usual, and are corrected by the change that r²SCAN shows between the two. The field's k-mesh was a little too coarse. So the response is corrected by two thirds of the change that r²SCAN shows from that mesh to a converged one, since HSE06's electronic permittivity changed by about that share in our tests.", "Those differ slightly, which adds to the error of any difference between the runs, and can by itself fail a check."]}, "values": {"electronic_permittivity": 4.95, "static_permittivity": 60.3, "refractive_index": 2.225, "birefringence": 0.064, "lowest_optical_vibration_at_Γ_in_cm⁻¹": 48, "highest_vibration_at_Γ_without_the_longitudinal_shift_in_cm⁻¹": 850, "highest_vibration_at_Γ_with_the_longitudinal_shift_in_cm⁻¹": 872}, "structure": {"cell": {"a": 7.607, "b": 14.206, "c": 10.041, "beta": 130.35}, "sites": [["Ba", "4e", 0.044, 0.0813, 0.2474], ["Ti", "4e", 0.0218, 0.6586, 0.6546], ["Ti", "4e", 0.2375, 0.1788, 0.6881], ["Ti", "4e", 0.3002, 0.6597, 0.0537], ["Ti", "4e", 0.474, 0.5116, 0.7255], ["Ti", "4e", 0.4944, 0.175, 0.0697], ["O", "4e", 0.0233, 0.6055, 0.8424], ["O", "4e", 0.0085, 0.7476, 0.0078], ["O", "4e", 0.2126, 0.5718, 0.6726], ["O", "4e", 0.2357, 0.2381, 0.8694], ["O", "4e", 0.2449, 0.0871, 0.0213], ["O", "4e", 0.2722, 0.7401, 0.8783], ["O", "4e", 0.2847, 0.0837, 0.5903], ["O", "4e", 0.3041, 0.5912, 0.2315], ["O", "4e", 0.4776, 0.2402, 0.2411], ["O", "4e", 0.503, 0.0984, 0.9144], ["O", "4e", 0.5061, 0.5736, 0.1094]], "relaxed_in": "B3LYP", "starting_structure": "a measured one from the Crystallography Open Database"}, "notes_on_the_results": {"notes": ["Our DFT code calculated the response to a field and the vibrations at Γ by perturbation theory in B3LYP, for the relaxed crystal. The force constants come from a coarser k-mesh than usual, and are corrected by the change that r²SCAN shows between the two. The field's k-mesh was a little too coarse. So the response is corrected by two thirds of the change that r²SCAN shows from that mesh to a converged one, since HSE06's electronic permittivity changed by about that share in our tests. Uncorrected, its mean is 4.93.", "Electronic permittivity ε∞, with the ions held: 4.95 along b, and from 4.81 to 5.10 in the plane of a and c, with a mean of 4.95. Well below the gap and above the vibrations, the mean gives a refractive index of 2.225, and the birefringence is 0.064.", "Born charges in e, as means over directions, with their range over an element's sites: Ba +2.93, Ti +5.12 to +6.04, O −3.01 to −2.52.", "Static permittivity, with the ions free and the cell held: 62.2 along b, and from 49.1 to 69.5 in the plane of a and c, with a mean of 60.3. Of the 55.3 that the ions add to the mean, 5.70 comes from the vibration at 211 cm⁻¹ (kinetic energy 56% O and 44% Ti), 4.90 from that at 93 cm⁻¹ (65% Ti, 24% Ba and 11% O) and 4.84 from that at 96 cm⁻¹ (48% Ti, 38% Ba and 14% O). The lowest vibration that adds 0.1 or more is at 69 cm⁻¹ (58% Ba and 37% Ti), and adds 1.05. The polar vibrations' mean frequency, weighted by what each adds and taken over inverse squares, is 131 cm⁻¹.", "Optical vibrations at Γ, without the longitudinal shift, run from 48 to 850 cm⁻¹, and number 201. The lowest one's kinetic energy is 45% Ba, 42% Ti and 13% O, and the highest one's 79% O and 21% Ti. With the field that a long polar wave brings, the highest frequency in any direction is 872 cm⁻¹."]}, "run_times": {"this_calculation": ["Our DFT code, B3LYP DFPT Γ-point phonons with their ground state (68 atoms, 6 k-points): 3.6 h on 32 vCPUs (AMD EPYC).", "Our DFT code, r²SCAN DFPT Γ-point phonons with their ground state, 2 runs (68 atoms): 5.0 min (6 k-points) and 5.2 min (12 k-points) on 16 vCPUs (AMD EPYC).", "Our DFT code, B3LYP single point (68 atoms, 4 k-points): 65 s on 16 vCPUs (AMD EPYC).", "Our DFT code, B3LYP DFPT permittivity and Born charges with their ground state (68 atoms, 4 k-points): 22 min on 32 vCPUs (AMD EPYC).", "Our DFT code, r²SCAN DFPT permittivity and Born charges with their ground state (68 atoms, 4 k-points): 7.5 min on 16 vCPUs (Intel Xeon).", "Our DFT code, r²SCAN DFPT permittivity and Born charges with their ground state (68 atoms, 12 k-points, further k-points of its own for the field's response): 81 s on 16 vCPUs (AMD EPYC).", "Together these used 134 vCPU-hours."]}}